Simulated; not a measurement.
{"formula": "Ta6VW", "space_group": "Cmmm", "property": "electric field gradients and quadrupole couplings", "method": {"name": "r²SCAN", "program": "dft", "known_error": "In our tests on 74 crystals, none a known magnet or with a U, 83 quadrupole couplings lay typically 10% from the measured ones, but small ones can be far off, and in four salts with nearly degenerate d orbitals Fe's Mössbauer splittings were mostly 1.6 to 3 times too large."}, "notes": ["The gradients are for atoms at rest. Vzz is the tensor's principal value of largest size. A coupling is the size of eQVzz/h, for the isotope's tabulated quadrupole moment Q (Stone, IAEA, INDC(NDS)-0833, 2021). A site's number counts its element's sites in the structure's order.", "Spin–orbit coupling is left out, which can move the gradients at and beside Ta and W. In our tests it moved some heavy elements' by next to nothing, and Bi's in Bi₂Se₃ by over half.", "We haven't compared a gradient at W with measurement, so the known error doesn't cover it.", "The remaining notes are on the crystal's structure and ground state.", "r²SCAN can give a metal moments that are too large, or that the real one lacks, and can choose the wrong order."], "caution": "Some of these results are doubtful; see the notes after them.", "structure": {"cell": {"a": 6.517, "b": 9.237, "c": 4.601}, "sites": [["Ta", "4e", 0.25, 0.25, 0], ["Ta", "4h", 0.2531, 0, 0.5], ["Ta", "4j", 0, 0.2468, 0.5], ["V", "2a", 0, 0, 0], ["W", "2b", 0.5, 0, 0]], "relaxed_in": "r²SCAN", "starting_structure": "a calculated one from the Alexandria database"}, "values": {"sites": {"Ta1": {"Vzz_1e21_V_per_m2": -7.46, "asymmetry": 0.61, "isotope": "181Ta", "quadrupole_coupling_size_MHz": 571, "highest_NQR_line_MHz": 118}, "Ta2": {"Vzz_1e21_V_per_m2": null}, "Ta3": {"Vzz_1e21_V_per_m2": -2.49, "asymmetry": 0.42, "isotope": "181Ta", "quadrupole_coupling_size_MHz": 191, "highest_NQR_line_MHz": 40.2}, "V": {"Vzz_1e21_V_per_m2": 0.9, "asymmetry": 0.2, "Vzz_axis": "along a", "isotope": "51V", "quadrupole_coupling_size_MHz": 1.13, "highest_NQR_line_MHz": 0.241}, "W": {"Vzz_1e21_V_per_m2": 1.94, "asymmetry": 0.85}}}, "ground_state": {"method": "r²SCAN", "program": "dft", "energy_above_hull_meV_per_atom": 58, "magnetic_order": "antiferromagnetic"}, "notes_on_the_results": {"notes": ["In 10²¹ V/m², Vzz comes out as +1.56 (asymmetry 0.26) at Ta2. That isn't given as a value, since it changes much with the k-points.", "By Löwdin's projections, V's d orbitals hold 3.81 electrons, and dxy + dx²−y² − (dxz + dyz)/2 − dz² is 0.00, with z along the axis of Vzz. These counts move charge from anions to cations, so they compare only between sites with like neighbours, and to about 0.03 electron. A positive imbalance makes Vzz more positive, but uneven p orbitals, which aren't counted, often outweigh it.", "At Ta1, Ta3 and W, a coarser mesh of k-points may change the gradient by up to a quarter, or by 0.04 × 10²¹ V/m² where it is small.", "The gradients are those of the magnetic state, whose order, uneven filling of the orbitals or slight distortion can give a site a gradient or an asymmetry that the structure's symmetry forbids. Where it makes a site's atoms differ, the largest is given. Vzz runs from −7.46 to −6.60 at Ta1. An NQR line leaves out the hyperfine field of that order, which would split it.", "Where the asymmetry is near 1, Vzz's sign and axis say little."]}, "run_times": {"this_property": ["r²SCAN single point with electric field gradients, 2 runs (16 atoms, spin-polarised): 61 s (336 k-points) and 4.5 min (704 k-points) on 16 vCPUs.", "r²SCAN single point (16 atoms, 336 k-points, spin-polarised): 79 s on 16 vCPUs (AMD EPYC).", "Together these used 1.8 vCPU-hours."]}}